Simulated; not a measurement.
{"formula": "Y2O2Se", "space_group": "P-3m1", "property": "lattice thermal conductivity", "of": {"temperature_K": 600}, "method": {"name": "the phonons' Boltzmann equation with three-phonon, four-phonon and isotope scattering, and wave-like tunnelling between branches, on forces from r²SCAN", "program": "The DFT code, phono3py 4.13 and FourPhonon 1.3, with our own scripts for the force constants", "known_error": "In our test of r²SCAN near 300 K on 44 crystals that are bonded in three dimensions, it lay typically 13% above single crystals' measured values and 50% above polycrystals', and one in ten was off by a factor of 2."}, "notes": ["The crystal is taken as perfectly ordered, and any mixing of its elements on one kind of site, as in a solid solution, would usually lower the conductivity, and greatly if their masses differ widely.", "The conductivity is a mean over directions, for the perfect lattice as it is at 0 K, whether or not that survives to this temperature.", "The force constants were fitted to the forces in 114 randomly displaced supercells, with Born charges found by perturbation theory with r²SCAN.", "The strongest bonds set the cubic forces' share, which says little of a loosely held atom.", "The carriers' medians are weighted by the heat that each mode carries, and that of the free path needn't be the product of the other two. These medians follow whichever modes still carry the heat, so more scattering can raise them.", "Branches are counted from the lowest at each wavevector.", "The phonons' mesh has 2,601 wavevectors, and a listed mode's share of the heat is that of all its equivalent wavevectors together. The modes nearest Γ also stand for the longer waves that the mesh misses, so their shares, and those of the lowest frequencies, depend on the mesh.", "Tunnelling between branches is in the conductivity, and is left out of the shares of the heat and of the medians.", "The grains' walls are taken to scatter every phonon. The values by axis within one grain have the bulk crystal's tunnelling.", "Wavevectors q are in the reciprocal axes of the conventional cell.", "The remaining notes are on the crystal's structure and ground state.", "The gap in r²SCAN is typically 20 to 30% too narrow, by our tests."], "caution": "The crystal's structure or ground state is in some doubt; see the notes after the results.", "values": {"conductivity_W_per_m_K": 7.0, "conductivity_by_axis_W_per_m_K": {"a": 7.3, "b": 7.3, "c": 6.4}, "isotopically_pure_conductivity_W_per_m_K": 7.1, "conductivity_in_100_nm_grains_W_per_m_K": 5.4, "conductivity_by_axis_within_one_100_nm_grain_W_per_m_K": {"a": 5.6, "b": 5.6, "c": 4.8}, "frequency_below_which_heat_is_carried_in_100_nm_grains_cm-1": {"50%": 105, "90%": 168}, "percent_of_heat_by_the_lowest_three_branches_in_100_nm_grains": 76, "lattice_thermal_diffusivity_mm2_per_s": 3.1, "isochoric_heat_capacity_MJ_per_m3_K": 2.3, "heat_carriers": {"median_free_path_nm": 18, "median_speed_km_per_s": 2.9, "median_lifetime_ps": 6.2, "percent_of_heat_capacity_that_carries_half_the_heat": 3.0}, "frequency_below_which_heat_is_carried_cm-1": {"50%": 95, "90%": 156}, "percent_of_heat_by_frequency_cm-1": {"0 to 25": 3, "25 to 50": 19, "50 to 75": 14, "75 to 100": 18, "100 to 125": 19, "125 to 150": 14, "150 to 175": 5, "175 to 200": 2, "200 to 225": 1, "over 225": 4}, "percent_of_heat_by_branch": {"1": 29, "2": 26, "3": 26, "4": 6, "5": 4, "6": 2, "7 to 15": 7}, "modes_that_carry_the_most_heat": [{"branch": 3, "at": "q = (1/17, 0, 0)", "equivalent_wavevectors": 6, "frequency_cm-1": 35, "speed_km_per_s": 5.9, "lifetime_ps": 33, "percent_of_heat": 3.5}, {"branch": 1, "at": "q = (1/17, 0, 0)", "equivalent_wavevectors": 6, "frequency_cm-1": 19, "speed_km_per_s": 3.2, "lifetime_ps": 75, "percent_of_heat": 2.3}, {"branch": 1, "at": "q = (0, 1/17, 1/9)", "equivalent_wavevectors": 6, "frequency_cm-1": 28, "speed_km_per_s": 3.4, "lifetime_ps": 65, "percent_of_heat": 1.9}, {"branch": 2, "at": "q = (0, 1/17, 1/9)", "equivalent_wavevectors": 6, "frequency_cm-1": 28, "speed_km_per_s": 3.5, "lifetime_ps": 60, "percent_of_heat": 1.8}, {"branch": 3, "at": "q = (1/17, 0, 1/9)", "equivalent_wavevectors": 6, "frequency_cm-1": 49, "speed_km_per_s": 6.0, "lifetime_ps": 19, "percent_of_heat": 1.7}, {"branch": 3, "at": "q = (0, 0, 1/9)", "equivalent_wavevectors": 2, "frequency_cm-1": 33, "speed_km_per_s": 6.0, "lifetime_ps": 39, "percent_of_heat": 1.4}, {"branch": 2, "at": "q = (1/17, 0, 1/9)", "equivalent_wavevectors": 6, "frequency_cm-1": 28, "speed_km_per_s": 3.5, "lifetime_ps": 46, "percent_of_heat": 1.4}, {"branch": 3, "at": "q = (1/17, 1/17, 0)", "equivalent_wavevectors": 6, "frequency_cm-1": 60, "speed_km_per_s": 5.7, "lifetime_ps": 16, "percent_of_heat": 1.1}], "heat_capacity_weighted_anharmonic_linewidth_percent_of_frequency": 2.7, "cubic_forces_at_classical_thermal_displacements_percent_of_harmonic": 20, "four_phonon_percent_of_heat_carrying_phonons_scattering": 9, "tunnelling_percent_of_conductivity": 3}, "structure": {"cell": {"a": 3.833, "c": 6.804}, "sites": [["Y", "2d", "1/3", "2/3", 0.2912], ["O", "2d", "1/3", "2/3", 0.6254], ["Se", "1a", 0, 0, 0]], "relaxed_in": "r²SCAN", "starting_structure": "a calculated one from the Materials Project"}, "ground_state": {"method": "r²SCAN", "program": "dft", "energy_above_hull_meV_per_atom": 0, "magnetic_order": "none"}, "notes_on_the_results": {"notes": ["The conductivity would be 12% higher without four-phonon scattering, and 2% lower in the relaxation-time approximation.", "Our own correction for the longest sound waves, which phono3py's mesh samples poorly, gives 7% of the conductivity.", "Tunnelling isn't calculated again for the mean values without four-phonon scattering, with one isotope of each element and in grains, but is held at 0.21 W/(m K).", "By the fitted force constants, the lowest optical mode at Γ is 139 cm⁻¹, moving the atoms mostly perpendicular to c, with 97% of its kinetic energy on Y; and the lowest mode of the waves that double the cell, at A, is 79 cm⁻¹, moving the atoms mostly perpendicular to c, with 87% of its kinetic energy on Y and 13% on O.", "A separate calculation of its harmonic spectrum, by frozen waves, found no imaginary mode at its own wavevectors.", "The remaining notes are on the crystal's structure and ground state.", "Learned potentials relaxed some other structures of this formula and put them higher, and DFT didn't calculate them, so one may still be lower."]}, "run_times": {"this_property": ["Drawing of randomly displaced supercells: 2 s on 4 vCPUs (AMD EPYC).", "r²SCAN single point, 118 runs: from 7 s (20 atoms, 2×2×2 k-mesh) to 37 s (30 atoms, 18 k-points) on 4 vCPUs (AMD EPYC), summing to 26 min.", "r²SCAN DFPT permittivity and Born charges with their ground state (5 atoms, 196 k-points, further k-points of its own for the field's response): 14 s on 4 vCPUs (AMD EPYC).", "phono3py and FourPhonon, phonon Boltzmann transport with three-phonon scattering and randomly sampled four-phonon processes, after a fit of force constants to given forces (5 atoms, 2,601 three-phonon q-points): 2.7 min on 16 vCPUs (Intel Xeon).", "Together these used 2.5 vCPU-hours."]}}